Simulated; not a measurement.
{"title": "Mg dissolved in ZrSi₂", "series": ["Guests in ZrSi₂, between the sites", "Guests in ZrSi₂, on the Si site", "Guests in ZrSi₂, on the Zr site", "Mg in silicides, between the sites", "Mg in silicides, on a metal's site", "Mg in silicides, on a non-metal's site"], "method": "Plane-wave PAW DFT in our DFT code, in a neutral periodic cell of the ideal crystal, of fixed size, at 0 K, with no zero-point energy or spin–orbit coupling. The learned potential PET-MAD-S 1.6 proposed starting structures, and gives none of the values. r²SCAN relaxed them with quicker settings: a 2×2×2 k-mesh, a smearing of 0.2 eV, coarser grids, larger cores for a host's late metals, and plane waves that fade out around 390 eV. r²SCAN's energies are single points at those structures, on a 5×5×5 mesh (interpolated from a coarser one) with that cutoff at 390 eV and a search for lower electronic and magnetic states, and are extrapolated from a smearing of 0.1 eV to none. PBEsol, RPBE and optB86b-vdW gave single points on the coarse mesh, with spin only where r²SCAN has moments and with those structures stretched to each one's own lattice, and take r²SCAN's correction for the mesh.", "definitions": "A solution energy is that of putting one guest atom in the crystal, and is positive where that costs energy. The guest comes from hexagonal close-packed Mg. A removed host atom goes to a reservoir at either of two limits. Each is where the host meets that pure element (hexagonal close-packed Zr; diamond-cubic Si) or, if that comes first, where the other element's vacancies cost nothing. Each method has its own limits, which are named as in r²SCAN. These are outer bounds, which ignore antisites, the host's other compounds and any that the guest would form. A relaxation volume is by how much the defect would swell the crystal at a fixed shape (which the bulk modulus also assumes), from the cell's pressure. The strain energy is roughly what that swelling would take off the solution energy, and hasn't been taken off. A route's highest saddle includes the making of any vacancy, and so is its activation energy in equilibrium, along its easiest direction. Routes and sites that aren't listed aren't compared, and may be lower.", "known_errors": "These solution energies haven't been checked against measurements. Interstitials' barriers in compounds haven't been checked against measurements. In compounds, activation energies were on average 51% off the measured ones, and 9 of 10 were too high. That misses our mark for the values. In tests, a final mesh 1.6 times as dense moved 9 solution energies by 0.03 eV on average (0.9% of their size, and 0.06 eV at most). Cells of twice the size moved 15 solution energies by 0.05 eV on average (1.4% of their size, and 0.19 eV at most). VASP in our DFT code's place moved 9 solution energies by 0.01 eV on average (0.3% of their size, and 0.03 eV at most).", "host": {"name": "ZrSi₂", "structure": "ZrSi₂ type (C49)", "space_group": "Cmcm (63)", "r²SCAN lattice constants, Å": [3.688, 14.868, 3.666], "r²SCAN bulk modulus, GPa": 133, "supercell": "120 sites, at least 13.93 Å from their images", "formation energy, eV per atom": {"r²SCAN": -0.66, "PBEsol": -0.76, "RPBE": -0.63, "optB86b-vdW": -0.67}, "r²SCAN mean Bader charges, e": {"Zr": 1.44, "Si": -0.72}, "r²SCAN chemical potentials, in eV from the pure elements'": {"Zr-rich (where Si vacancies cost nothing)": {"Zr": -0.4, "Si": -0.79}, "Si-rich": {"Zr": -1.99, "Si": 0.0}}}, "sites": {"on the Zr site": {"solution energy, eV": {"against pure Zr": {"r²SCAN": 2.85, "PBEsol": 2.91, "RPBE": 2.71, "optB86b-vdW": 2.76}, "Zr-rich (where Si vacancies cost nothing)": {"r²SCAN": 2.44, "PBEsol": 2.91, "RPBE": 2.48, "optB86b-vdW": 2.76}, "Si-rich": {"r²SCAN": 0.86, "PBEsol": 0.63, "RPBE": 0.82, "optB86b-vdW": 0.75}}, "agreement": "r²SCAN, PBEsol, RPBE and optB86b-vdW put its value against pure Zr from 2.71 to 2.91 eV, a spread of 7% of r²SCAN's value.", "in r²SCAN": {"guest's nearest atoms' distances, Å": {"Si": [2.73, 2.73, 2.73, 2.73, 2.79, 2.79, 2.79, 2.79, 2.99, 2.99]}, "guest's Bader charge, e": 1.66, "guest's Bader volume, Å³": 5.4, "guest's moment, μB": 0.0, "relaxation volume, Å³": 0.8, "those distances in the perfect crystal, Å": {"Si": [2.72, 2.72, 2.72, 2.72, 2.82, 2.82, 2.82, 2.82, 2.98, 2.98]}, "guest's distance from the site, Å": 0.04, "largest move of a host atom, Å": 0.03, "strain energy of the fixed cell, eV": 0.0, "atoms around the guest (x y z from it, Å)": "Si 1.84 0.85 1.83; Si -1.84 0.85 1.83; Si -1.84 0.85 -1.83; Si 1.84 0.85 -1.83; Si 0.00 -2.11 1.83; Si -1.84 -2.09 0.00; Si 1.84 -2.09 0.00; Si 0.00 -2.10 -1.83; Si 1.84 2.36 0.00; Si -1.84 2.36 0.00"}}, "on the Si site": {"solution energy, eV": {"against pure Si": {"r²SCAN": 0.57, "PBEsol": 0.77, "RPBE": 0.61, "optB86b-vdW": 0.61}, "Zr-rich (where Si vacancies cost nothing)": {"r²SCAN": -0.22, "PBEsol": -0.37, "RPBE": -0.22, "optB86b-vdW": -0.39}, "Si-rich": {"r²SCAN": 0.57, "PBEsol": 0.77, "RPBE": 0.61, "optB86b-vdW": 0.61}}, "agreement": "r²SCAN, PBEsol, RPBE and optB86b-vdW put its value against pure Si from 0.57 to 0.77 eV, a spread of 35% of r²SCAN's value.", "in r²SCAN": {"guest's nearest atoms' distances, Å": {"Si": [2.67, 2.67, 2.67, 2.67, 3.37, 3.37, 3.38, 3.38], "Zr": [2.92, 2.92, 2.92, 2.93]}, "guest's Bader charge, e": 1.5, "guest's Bader volume, Å³": 5.9, "guest's moment, μB": 0.0, "relaxation volume, Å³": 5.5, "those distances in the perfect crystal, Å": {"Si": [2.6, 2.6, 2.6, 2.6], "Zr": [2.82, 2.82, 2.82, 2.82]}, "guest's distance from the site, Å": 0.01, "largest move of a host atom, Å": 0.11, "strain energy of the fixed cell, eV": 0.01, "atoms around the guest (x y z from it, Å)": "Si 1.90 0.00 1.88; Si 1.90 0.00 -1.88; Si -1.90 0.00 1.88; Si -1.90 0.00 -1.88; Zr 0.00 -2.20 1.92; Zr 0.00 -2.20 -1.93; Zr 1.93 2.20 0.00; Zr -1.93 2.20 0.00; Si 1.80 -2.85 0.00; Si -1.80 -2.85 0.00; Si 0.00 2.86 -1.80; Si 0.00 2.86 1.80", "each Wyckoff site's energy over the lowest, with the quicker settings, eV": [["4c", 0.31], ["4c", 0.0]]}}, "added, as an interstitial": {"solution energy, eV": {"r²SCAN": 3.25, "PBEsol": 3.44, "RPBE": 3.26, "optB86b-vdW": 3.24}, "agreement": "r²SCAN, PBEsol, RPBE and optB86b-vdW put it from 3.24 to 3.44 eV, a spread of 6% of r²SCAN's value.", "in r²SCAN": {"form": "The guest lies off the sites, 2.04 Å from the nearest.", "guest's nearest atoms' distances, Å": {"Si": [2.36, 2.38, 2.38, 2.39, 2.39], "Zr": [2.9, 2.9, 2.9, 2.9, 3.01]}, "guest's Bader charge, e": 1.55, "guest's Bader volume, Å³": 4.5, "guest's moment, μB": 0.0, "relaxation volume, Å³": 22.1, "atoms around the guest (x y z from it, Å)": "Si 0.00 -2.36 0.00; Si 0.00 0.98 2.17; Si 0.00 0.98 -2.17; Si 2.18 0.99 0.00; Si -2.18 0.99 0.00; Zr -1.86 -1.23 1.86; Zr -1.86 -1.23 -1.86; Zr 1.86 -1.23 1.86; Zr 1.86 -1.23 -1.86; Zr 0.00 3.01 0.00", "strain energy of the fixed cell, eV": 0.1}}}, "compared": {"Zr-rich (where Si vacancies cost nothing)": {"lowest of these sites": {"r²SCAN": "Si site", "PBEsol": "Si site", "RPBE": "Si site", "optB86b-vdW": "Si site"}, "each route's highest saddle over the guest on its lowest site, eV": {"as an interstitial": {"r²SCAN": 4.7, "PBEsol": 4.94, "RPBE": 4.62, "optB86b-vdW": 4.87}, "by Si vacancies": {"r²SCAN": 1.36, "PBEsol": 1.24, "RPBE": 1.16, "optB86b-vdW": 1.16}}, "lowest of these routes": {"r²SCAN": "by Si vacancies", "PBEsol": "by Si vacancies", "RPBE": "by Si vacancies", "optB86b-vdW": "by Si vacancies"}}, "Si-rich": {"lowest of these sites": {"r²SCAN": "Si site", "PBEsol": "Zr site", "RPBE": "Si site", "optB86b-vdW": "Si site"}, "each route's highest saddle over the guest on its lowest site, eV": {"as an interstitial": {"r²SCAN": 3.91, "PBEsol": 3.94, "RPBE": 3.79, "optB86b-vdW": 3.87}, "by Si vacancies": {"r²SCAN": 2.15, "PBEsol": 2.51, "RPBE": 1.99, "optB86b-vdW": 2.17}}, "lowest of these routes": {"r²SCAN": "by Si vacancies", "PBEsol": "by Si vacancies", "RPBE": "by Si vacancies", "optB86b-vdW": "by Si vacancies"}}}, "run_times": ["r²SCAN relaxation of the perfect supercell, in our DFT code (120 atoms): 83 s on 16 vCPUs (AMD EPYC).", "r²SCAN single points at the full cutoff, on the fine mesh with a search for lower electronic states, and on the coarse mesh, in our DFT code, 7 runs (120 to 121 atoms): 26 to 34 s each on one H100.", "single points in PBEsol, RPBE, optB86b-vdW, in our DFT code, 4 runs (120 to 121 atoms): 9 to 31 s each on one H100.", "relaxations of a reference crystal or molecule in each functional, in our DFT code, 8 runs (2 to 8 atoms): 5 to 55 s each on 8 vCPUs (AMD EPYC).", "a search for single sites' forms with the learned potential PET-MAD-S 1.6, which only proposes structures, 2 runs (120 atoms): 87 to 181 s each on 4 vCPUs (AMD EPYC).", "r²SCAN relaxations of one site, in our DFT code, 2 runs (120 atoms): 108 to 388 s each on 8 vCPUs (AMD EPYC 9755, Intel Xeon Platinum 8259CL).", "a search for forms and paths with the learned potential PET-MAD-S 1.6, which only proposes structures, 2 runs (121 atoms): 1,518 to 2,150 s each on 8 vCPUs (AMD EPYC, Intel Xeon).", "a stretch of the search for the lowest path, which is many r²SCAN relaxations and elastic bands, in our DFT code (121 atoms): 153 s on one H100."]}